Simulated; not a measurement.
{"formula": "VRh6Ga5", "space_group": "Cmmm", "property": "magnetic ground state among collinear orders", "method": {"name": "r²SCAN", "program": "dft", "known_error": "On metals of V to Ni other than oxides and halides in our tests, it told rightly whether a magnet has a net moment or is an antiferromagnet in 82 of 96, made strong magnets' net moments 14% too large on average, and gave moments to 13 of 22 that have no magnetic order. Its competing phases and elements may have used any of our builds. Put on one zero, their energies agreed within 0.13 meV per atom in nine of ten, but about one magnetic run in fifty ended in another state."}, "notes": ["The moments are spins alone, and a site's is that within a sphere whose radius is about 0.4 of its atom's shortest bond.", "Plain r²SCAN's moments in the antiferromagnetic metals that we tested were about right where the measured ones are large, but 1 to 2 μB too high where those are about 2 μB or less. Plain r²SCAN also gives moments, small or large, to many metals that have no magnetic order."], "caution": "Some of these results are doubtful; see the notes after them.", "values": {"magnetic_order": "antiferromagnetic", "kind_of_order_is_decided_in_this_method": true, "net_moment_μB_per_formula_unit": 0.0, "site_moments_μB": {"V": [1.85, -1.85]}, "list_of_orders": [{"order": "the ground state's order (spins opposed in all of the V–V pairs at 4.25 Å, none at 6.03 Å and half at 6.72 Å)", "energy_meV_per_magnetic_atom": -7.7}, {"order": "spins opposed in all of the V–V pairs at 4.25 Å, all at 6.03 Å and half at 6.72 Å", "energy_meV_per_magnetic_atom": -5.6}, {"order": "spins opposed in none of the V–V pairs at 4.25 Å, none at 6.03 Å and all at 6.72 Å", "energy_meV_per_magnetic_atom": -1.3}, {"order": "parallel spins", "energy_meV_per_magnetic_atom": 0}]}, "structure": {"cell": {"a": 4.242, "b": 12.75, "c": 6.044}, "sites": [["V", "2a", 0, 0, 0], ["Rh", "4l", 0, 0.5, 0.2582], ["Rh", "8n", 0, 0.1694, 0.2515], ["Ga", "2d", 0, 0, 0.5], ["Ga", "4i", 0, 0.339, 0], ["Ga", "4j", 0, 0.3342, 0.5]], "relaxed_in": "r²SCAN", "starting_structure": "a calculated one from the Alexandria database"}, "ground_state": {"method": "r²SCAN", "program": "dft", "energy_above_hull_meV_per_atom": 3}, "notes_on_the_results": {"notes": ["By their coarse meshes of k-points, the list's energies can be several meV off.", "Spins are opposed in all of the V–V pairs at 4.24 Å and in none at 6.04 Å. The spins form alternating (110) layers, 4.0 Å apart.", "This is the lowest state found from eight collinear starts. The list's distances and energies, per V, are from rougher runs with fewer k-points, on the structure relaxed from parallel spins. With the two compared states relaxed and with the full k-points, this state lies 6.5 meV per V below parallel spins. The list leaves out further states, from +3.9 up."]}}